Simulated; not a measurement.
{"formula": "MnPd3Sn", "space_group": "C2/c", "property": "magnetic moments under pressure", "method": {"name": "r²SCAN, from cells of slightly less and more volume with the shape and atoms relaxed, at 0 K", "program": "dft", "known_error": "In our tests of r²SCAN on three strongly magnetic metals, the net moment's fall with pressure was within 12% of the measured one in two of them, but three times too small in YFe₂, and in 29 crystals whose d ln m/d ln V was 1 or more, another meta-GGA found no magnetic order in half, and typically differed by a factor of two in the rest."}, "notes": ["The values leave out spin–orbit coupling.", "The remaining notes are on the crystal's structure and ground state.", "r²SCAN can give a metal moments that are too large, or that the real one lacks, and can choose the wrong order."], "caution": "Some of these results are doubtful; see the notes after them.", "values": {"log_moment_slope_with_log_volume": null, "hydrostatic_bulk_modulus_GPa": null}, "structure": {"cell": {"a": 4.618, "b": 15.067, "c": 4.628, "beta": 96.3}, "sites": [["Mn", "4e", 0, 0.1433, 0.25], ["Pd", "4e", 0, 0.5555, 0.25], ["Pd", "4e", 0, 0.75, 0.25], ["Pd", "4e", 0, 0.946, 0.25], ["Sn", "4e", 0, 0.3547, 0.25]], "relaxed_in": "r²SCAN", "starting_structure": "a calculated one from the Alexandria database"}, "ground_state": {"method": "r²SCAN", "program": "dft", "energy_above_hull_meV_per_atom": 31, "magnetic_order": "antiferromagnetic"}, "notes_on_the_results": {"notes": ["Under pressure the cell's shape doesn't follow smoothly, so the numbers that follow may be far off, and don't count as results. With 2% less and more volume (steps of 0.02 in ln V), and the shape and atoms relaxed, in the same magnetic order, the pressure changes by +3.03 and −2.73 GPa, which is a bulk modulus of 144 GPa. Each 1% of volume changes a by 0.30%, b by 0.36% and c by 0.29%, and the angles too. The integral of the spin density's size, which is 0.95 μB per atom, changes by −0.58% when squeezed and by +0.54% when stretched, so d ln m/d ln V is 0.28.", "The remaining notes are on the crystal's structure and ground state.", "In its magnetic order, a distortion shifts atoms by up to 0.02 Å, which is averaged out in the structure that is given."]}, "run_times": {"this_property": ["r²SCAN relaxation in a fixed cell, 11 runs (20 atoms, 330 k-points, spin-polarised): from 2.8 min (3 steps) to 5.3 min (4 steps) on 16 vCPUs (Intel Xeon), summing to 44 min."]}}